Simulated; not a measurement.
{"formula": "La9In5S21", "space_group": "R3", "property": "refractive index and optical absorption", "method": {"name": "r²SCAN by independent particles, moved to HSE06's gap, without excitons, local fields, phonons or spin–orbit coupling", "program": "dft", "known_error": "In our tests on 54 crystals with direct gaps over 1.2 eV, it missed the refractive index measured below the gap by 3% on average, while Abbe numbers were about a quarter too high, and absorption near the edge was often only half the measured."}, "notes": ["r²SCAN misplaces the f levels of La, so the transitions from or to them are unreliable.", "The onsets share the error of HSE06's gap. In our tests on 150 semiconductors to which it gave 1 to 4 eV, HSE06 missed the measured gap by 0.3 eV on average, and was up to about 1 eV too narrow in ionic ones.", "The remaining notes are on the crystal's structure and ground state.", "The gap in r²SCAN is typically 20 to 30% too narrow, by our tests."], "structure": {"cell": {"a": 17.764, "c": 19.069}, "sites": [["La", "9b", 0.0226, 0.196, 0], ["La", "9b", 0.0272, 0.204, 0.3236], ["La", "9b", 0.0314, 0.2035, 0.6584], ["La", "9b", 0.1567, 0.6934, 0.4877], ["La", "9b", 0.1586, 0.6938, 0.8301], ["La", "9b", 0.162, 0.695, 0.1645], ["In", "3a", 0, 0, 0.2174], ["In", "3a", 0, 0, 0.4061], ["In", "3a", 0, 0, 0.714], ["In", "3a", 0, 0, 0.9025], ["In", "9b", -0.0062, 0.6637, 0.3518], ["In", "9b", 0.0007, 0.33, 0.8518], ["S", "9b", 0.0015, 0.3357, 0.392], ["S", "9b", -0.0005, 0.6662, 0.8921], ["S", "9b", 0.0146, 0.1317, 0.4689], ["S", "9b", 0.0141, 0.1236, 0.8034], ["S", "9b", 0.0159, 0.1337, 0.1511], ["S", "9b", 0.0122, 0.5472, 0.4067], ["S", "9b", 0.0206, 0.5505, 0.7444], ["S", "9b", 0.0247, 0.5592, 0.0734], ["S", "9b", 0.1237, 0.109, 0.3071], ["S", "9b", 0.1297, 0.1184, 0.9664], ["S", "9b", 0.1353, 0.1173, 0.6483], ["S", "9b", 0.1311, 0.3455, 0.9108], ["S", "9b", 0.1365, 0.3544, 0.5729], ["S", "9b", 0.1324, 0.3567, 0.2409]], "relaxed_in": "r²SCAN", "starting_structure": "a calculated one from the Materials Project"}, "values": {"refractive_index_at_long_wavelengths": 2.52, "electronic_permittivity": 6.34, "refractive_index_at_589_nm": 2.67, "refractive_index_at_589_nm_by_polarisation": {"across c": 2.68, "along c": 2.67}, "birefringence_at_long_wavelengths": 0.014, "birefringence_at_589_nm": 0.011, "abbe_number": 13, "onset_of_direct_absorption_at_1_per_μm_eV": 3.27, "onset_above_band_gap_eV": 0.43, "onset_of_direct_absorption_at_10_per_μm_eV": 3.77, "direct_absorption_at_589_nm_per_μm": 0, "efficiency_of_an_ideal_solar_cell_0.5_μm_thick_by_direct_absorption_percent": 2.4}, "ground_state": {"method": "r²SCAN", "program": "dft", "energy_above_hull_meV_per_atom": 4, "magnetic_order": "none"}, "notes_on_the_results": {"notes": ["Every transition is moved up by 0.53 eV, which makes the least direct gap 2.87 eV, as in HSE06. The band gap in HSE06 is 2.84 eV, and without phonons nothing is absorbed between the two. The calculated cell is nearly 3 copies of a smaller one, whose bands it folds together, so the least direct gap here may be an indirect gap of that smaller cell.", "The transition across r²SCAN's least direct gap, at Γ in this cell's folded zone, is weak: its Kane energy 2|p|²/m is 0.02 eV, as a mean over polarisations (0.00 across c and 0.05 along c). The first transition at that point whose mean Kane energy is 1 eV or more lies 0.54 eV higher.", "Direct absorption that is under 1 per μm, but can still matter in a thick piece, begins at the least direct gap of 2.87 eV.", "The polarisations' onsets lie close together: their spread, from where one reaches 1 per μm to where all do, is 0.04 eV.", "Up to 10 eV, the mean ε₂, smoothed by 0.1 eV, has peaks of 9.6 at 4.8 eV and 10 at 6.4 eV.", "Sunlight (AM1.5G) offers 2.8 mA/cm² above the band gap of 2.84 eV, of which a film 500 nm thick on a mirror, with no reflection at its front, absorbs 1.1. With only the radiative loss of a perfect absorber with that gap, a film's efficiency would be 2.4%."]}, "run_times": {"this_property": ["HSE06 single point with band energies (70 atoms, 4 k-points, bands at 1 k-point): 85 s on 32 vCPUs (Intel Xeon).", "r²SCAN single point with independent-particle optics (70 atoms, 3×3×3 k-mesh, 820 bands, k·p interpolation between the k-points): 9.4 min on 16 vCPUs (Intel Xeon).", "r²SCAN single point with independent-particle optics (70 atoms, 3×3×3 k-mesh, 1 k-point for the optics, 335 empty bands): 4.5 min on 16 vCPUs (Intel Xeon).", "Together these used 4.5 vCPU-hours."]}}